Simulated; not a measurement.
{"material": "amorphous Al₅₇Bi₄₃ oxide", "nominal_atomic_percent": {"Al": 22.8, "Bi": 17.2, "O": 60.0}, "how_its_cells_were_made": "The learned potential PET-MAD-S 1.6 cooled 6 melts of about 100 atoms (starting temperature 3400 to 4100 K) at 75 to 90 K/ps, with its pressure corrected to DFT's, to 45% of their starting temperature, and then to 300 K in a few ps. VASP, in r²SCAN+rVV10 without spin, then relaxed each glass's atoms and volume at 0 K. Springs kept the hot anions from pairing. So fast a quench leaves more disorder than a real glass has, and the composition may really crystallise or unmix.", "cells": 6, "density": {"method": "The volume that VASP's r²SCAN+rVV10 gave after the learned potential's quench.", "known_error": "It was 4% from the measured density (root mean square) in 45 oxide glasses and dense films.", "g_per_cm3": 6.14}, "thermal_conductivity": {"method": "Calculated by the harmonic theory of Allen and Feldman, in r²SCAN+rVV10 without spin, by our plane-wave PAW DFT code. That relaxed each cell's atoms again at its volume, to 0.003 eV/Å, and found its force constants by perturbation theory, at 500 eV and Γ. They were interpolated to 4×4×4 wavevectors, with the long-ranged forces of the Born charges. A mode's diffusivity sums its couplings to the others by the heat flux, and we gave that sum's delta function a Gaussian's standard deviation of 1.1 to 1.2 meV, which is four spacings of the lower half of the modes. The modes have Bose–Einstein statistics, and the structure is frozen at every temperature. Anharmonicity, the long free paths of sound waves, any electrons' heat and a film's interfaces are left out.", "known_error": "It usually reads low, and it failed its check on films. For about 55 bulk oxide glasses at room temperature, it gave a median 0.8 of the measured value, and 0.65 to 1.1 for eight in ten. About a quarter of those were measured as diffusivities, which we multiplied by our own heat capacities. For 19 oxide and nitride films the median was 0.8 too, but that range was 0.5 to 1.6, and it predicted the changes between one laboratory's films no better than assuming none. In–Zn and In–Ga–Zn oxides read 0.45 to 0.75, and no oxide of Hf or Zr could be checked. Other temperatures are nearly unchecked, and the cold values can be much lower still, as Si₃N₄'s was at 100 K.", "numerical_tests": "In tests on three to fourteen oxide cells each, other k-points, a higher cutoff or HSE06 moved the value at 300 K by under 2%. Twice the atoms moved Al₂O₃'s by 2%, and SiO₂'s by −1 ± 8%. VASP's force constants, with our own sum, agreed within 3% in two cells.", "at_300_k_w_per_m_k": 0.676, "its_standard_error_over_the_cells": 0.02, "by_cell_at_300_k_w_per_m_k": {"1": 0.711, "2": 0.629, "3": 0.719, "4": 0.611, "5": 0.702, "6": 0.684}, "thermal_diffusivity_at_300_k_mm2_per_s": 0.312, "by_temperature_w_per_m_k": {"100 K": 0.316, "150 K": 0.453, "200 K": 0.553, "250 K": 0.625, "300 K": 0.676, "400 K": 0.741, "500 K": 0.778, "600 K": 0.801}}, "minimum_thermal_conductivity": {"method": "Cahill and Pohl's formula, for comparison, with the speeds of sound from Voigt's averages of VASP's r²SCAN+rVV10 elastic constants. For those a learned potential proposed how the ions follow a strain.", "known_error": "For about 75 oxides and nitrides, the value at 300 K was a median 1.0 times the measured one, and 0.7 to 1.6 for eight in ten. Such cells' Young's moduli average about a fifth under the measured ones, so the speeds are probably a tenth low.", "longitudinal_and_transverse_speeds_km_per_s": [4.14, 2.31], "at_300_k_w_per_m_k": 0.78, "at_high_temperature_w_per_m_k": 0.84}, "thermodynamics": {"method": "Our harmonic sums over the same r²SCAN+rVV10 modes of our DFT code, at constant volume.", "known_error": "They weren't checked against measurements. They leave out anharmonicity, expansion, the glass transition and the configurational entropy.", "heat_capacity_j_per_g_k": {"100 K": 0.154, "150 K": 0.222, "200 K": 0.277, "250 K": 0.32, "300 K": 0.353, "400 K": 0.397, "500 K": 0.423, "600 K": 0.439}, "vibrational_entropy_at_300_k_j_per_k_and_mole_of_atoms": 20.5, "zero_point_energy_mev_per_atom": 72.6}, "vibrations": {"method": "Our sums over the same harmonic r²SCAN+rVV10 modes and Allen–Feldman diffusivities of our DFT code, with the cells pooled. A participation ratio is 1 where all atoms share a mode's energy equally.", "known_error": "They weren't checked against measurements. In four cells of various glasses, VASP's wavenumbers agreed within about 5 cm⁻¹ (root mean square). So small a cell describes the lowest band poorly, and overstates a localised mode's participation ratio.", "columns": ["per cent of the modes", "their mean diffusivity in mm²/s", "per cent of the conductivity at 300 K", "their mean participation ratio at Γ", "per cent of the infrared intensity at Γ, by the Born charges of every cell"], "by_wavenumber_per_cm": {"0 to 100": [13.7, 0.333, 19.8, 0.15, 1.9], "100 to 200": [14.8, 0.31, 19.3, 0.35, 8.9], "200 to 300": [14.4, 0.387, 21.8, 0.41, 8.8], "300 to 400": [13.5, 0.354, 16.7, 0.41, 11.4], "400 to 500": [11.3, 0.316, 10.8, 0.34, 13.2], "500 to 600": [8.2, 0.217, 4.6, 0.27, 12.3], "600 to 700": [8.1, 0.188, 3.2, 0.22, 13.6], "700 to 800": [8.5, 0.178, 2.5, 0.17, 17.6], "800 to 900": [6.1, 0.159, 1.2, 0.11, 9.9], "900 to 1000": [1.3, 0.066, 0.1, 0.04, 2.4], "1000 to 1100": [0.1, 0.059, 0.0, 0.03, 0.0]}}, "dielectric_response": {"method": "Perturbation theory in r²SCAN+rVV10 by our DFT code, on a shifted 2×2×2 mesh, with the ions' part from the harmonic modes at Γ. One soft mode can dominate that part in a cell, so these are medians over every cell.", "known_error": "These weren't themselves checked against measurements. In 356 oxide cells both constants were a median 2% above those of a method in VASP, whose static constant erred by about 25% against measured oxides. That one was 1.6 to 1.8 times too high for five of nine films with much La or Zr, and only 0.4 to 0.6 of the four highest measured constants, those of Nb₂O₅, SrTa₂O₆, LaLuO₃ and a bismuth borate.", "electronic_dielectric_constant": 4.0, "static_dielectric_constant": 18.1, "mean_born_charges_e": {"Al": 2.82, "Bi": 3.91, "O": -2.19}}, "run_times": ["r²SCAN+rVV10 relaxation, perturbation theory with a field and Allen–Feldman sums in our DFT code, 6 runs (100 atoms): 472 to 591 s each on 16 vCPUs (AMD EPYC)."]}